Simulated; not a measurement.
{"formula": "RbAuS", "space_group": "Cmcm", "property": "Bader charges", "method": {"name": "r²SCAN+rVV10, with Bader's analysis of the density", "program": "our DFT code", "known_error": "In our tests on over 100 crystals, our DFT code's and VASP's mean charges of an element differed by 0.01 e in the median, and by about 0.3 e at most, in perchlorates, where our DFT code's match a calculation with all the electrons."}, "notes": ["A Bader charge is not an oxidation state: in a salt it's usually smaller, and in an alloy it also counts how the atoms share the space.", "Our own script averages the atoms' charges, and gives any maximum of the density on a bond between two like atoms of a non-metal or metalloid to those atoms.", "The values leave out spin–orbit coupling.", "The remaining notes are on the crystal's structure and ground state.", "The gap in r²SCAN+rVV10 is typically 20 to 30% too narrow, by our tests.", "With spin–orbit coupling a gap in r²SCAN+rVV10 is usually too narrow, so it needn't be nearer the real one than the gap without."], "caution": "The crystal's structure or ground state is in some doubt; see the notes after the results.", "values": {"mean_charges_e": {"Rb": 0.82, "Au": -0.06, "S": -0.76}, "mean_basin_volumes_Å3": {"Rb": 26.7, "Au": 30.3, "S": 29.4}}, "structure": {"cell": {"a": 6.547, "b": 8.117, "c": 6.502}, "sites": [["Rb", "4c", 0, 0.3756, 0.25], ["Au", "4a", 0, 0, 0], ["S", "4c", 0, 0.7962, 0.25]], "relaxed_in": "r²SCAN+rVV10", "starting_structure": "a measured one from the Crystallography Open Database"}, "ground_state": {"method": "r²SCAN+rVV10", "program": "our DFT code", "energy_above_hull_meV_per_atom": 0, "magnetic_order": "none"}, "notes_on_the_results": {"notes": ["The remaining notes are on the crystal's structure and ground state.", "Learned potentials relaxed some other structures of this formula and put them higher, and DFT didn't calculate them, so one may still be lower."]}, "run_times": {"this_property": ["Our DFT code, r²SCAN+rVV10 single point with Bader charges (6 atoms, 216 k-points): 15 s on 4 vCPUs (AMD EPYC)."]}}